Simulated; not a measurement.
{"formula": "Pb2AsI", "space_group": "R-3m", "property": "orbital make-up of the electronic states", "method": {"name": "r²SCAN+rVV10, with Löwdin's projections of the states", "program": "our DFT code", "known_error": "In our tests on 61 crystals, our DFT code and VASP agreed within 0.05 eV on a centre and 1 point on a share nine times in ten, but another choice of orbitals often changes a share by 10 to 60% of itself, and typically moves a centre by 0.1 eV, or by 0.3 for an early metal's d and 0.7 for a metal's p."}, "notes": ["Our DFT code projects the states on free atoms' orbitals, made orthogonal by Löwdin's method, and our own script averages over energy, so counts and shares are approximate.", "A shell's centre is the mean energy of the middle 80% of its filled states, over all its element's atoms, and its marks are the means around their 10% and 90% points. Its count includes its share of the bonds, so a formally empty shell has one too.", "Energies are from the Fermi level, and states are counted down to −17 eV. A shell may have gaps between its marks, so its centre is a mean and needn't be a level. Weight in a distant band can pull a mark far out, and the centre too.", "Densities of states are of both spins, and are converged to about 5%, except beside narrow peaks and in dips. Those at the Fermi level are averaged over about 0.1 eV, so beside a steep edge they take in its tail.", "The rest of the states lies in shells that aren't named, such as most elements' outer s, or in no orbital, as between the atoms.", "These states are calculated without spin–orbit coupling, which would split I 5p and Pb 6p."], "values": {"filled_shells": {"Pb 6s": {"electrons_per_atom": 1.9, "centre_eV": -8.28, "lower_mark_eV": -10.8, "upper_mark_eV": -2.9}, "Pb 6p": {"electrons_per_atom": 1.7, "centre_eV": null, "lower_mark_eV": null, "upper_mark_eV": -1.5}, "As 4s": {"electrons_per_atom": 1.6, "centre_eV": -10.8, "lower_mark_eV": -12.4, "upper_mark_eV": -7.3}, "As 4p": {"electrons_per_atom": 3.8, "centre_eV": -2.79, "lower_mark_eV": null, "upper_mark_eV": -1.2}, "I 5p": {"electrons_per_atom": 5.2, "centre_eV": -3.48, "lower_mark_eV": -5.0, "upper_mark_eV": -2.1}}, "states_at_the_fermi_level_per_eV_per_atom": 0.033, "mean_states_per_eV_per_atom_in_ranges_from_the_fermi_level": {"−1.5 to 0 eV": 0.25, "−0.3 to 0 eV": 0.035, "0 to 0.3 eV": 0.043, "0 to 1.5 eV": 0.43}, "shares_at_the_fermi_level_percent": {"Pb 6p": 49, "As 4p": 25, "As 4s": 10, "Pb 6s": 6, "I 5p": 2, "the rest": 7}, "states_at_the_fermi_level_per_eV_per_atom_of_its_element": {"Pb 6s": 0.004, "Pb 6p": 0.033, "As 4s": 0.013, "As 4p": 0.034, "I 5p": 0.002}}, "structure": {"cell": {"a": 4.4, "c": 23.322}, "sites": [["Pb", "6c", 0, 0, 0.2672], ["As", "3a", 0, 0, 0], ["I", "3b", 0, 0, 0.5]], "relaxed_in": "r²SCAN+rVV10", "starting_structure": "a calculated one, made by putting other elements into a structure from the Materials Project or the Crystallography Open Database and relaxing it with the learned potential PET-OMat"}, "ground_state": {"method": "r²SCAN+rVV10", "program": "our DFT code", "energy_above_hull_meV_per_atom": 0, "magnetic_order": "none"}, "notes_on_the_results": {"notes": ["Part of Pb 6p lies far down, among the s bands, which pull its lower mark down to −11.4 eV, and can pull its centre too, which comes out at −4.04 eV, so neither is given as a value.", "Part of As 4p lies far down, among the s bands, which pull its lower mark down to −7.5 eV, so that isn't given as a value.", "Within 1.5 eV of the Fermi level the density of states, per eV and atom and averaged over about 0.1 eV, is highest (0.93) at the upper end of that range. Within 1.5 eV of the Fermi level it is lowest (0.024) at −0.05 eV.", "The remaining notes are on the crystal's structure and ground state.", "Spin–orbit coupling takes the ground state's density of states at the Fermi level from 0.03 to 0.06 per eV per atom."]}, "run_times": {"this_property": ["Our DFT code, r²SCAN+rVV10 single point with density of states (4 atoms, 10×10×10 k-mesh, 18×18×18 k-mesh for the density of states): 10 s on 16 vCPUs (AMD EPYC)."]}}